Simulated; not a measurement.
{"formula": "MoTe2", "space_group": "P6_3/mmc", "property": "phonon-limited carrier mobility", "of": {"carriers": "holes"}, "method": {"name": "Iterated Boltzmann equation with all phonons and electron–phonon matrix elements in PBEsol at the structure given, dipoles and quadrupoles included, on bands that our own script fitted to HSE06's, with spin–orbit coupling in the bands but not in the permittivities", "program": "ABINIT 10.8.3, and our DFT code for HSE06's bands", "known_error": "It leaves out defects, dopants and two-phonon scattering, and in our tests on ten mobilities it gave 0.7 to 3.2 times the measured value, and typically 1.7 times. None of those ten was across layers, where GaSe's electrons got 5 to 6.5 times their measured mobility."}, "notes": ["The conductivity mass is the harmonic mean over three axes.", "Values without an axis are means over directions.", "The phonon that bends the layers is hard to interpolate, and our own script may have corrected it, which moved that phonon by 15 to 27% in two tests.", "The acoustic phonons' share is that of the resistivity's mean over directions, on the coarser mesh of wavevectors.", "The remaining notes are on the crystal's structure and ground state.", "Without spin–orbit coupling, a narrow gap in r²SCAN+rVV10 of a compound of Sb, Te, Hg or Tl can be too wide as well as too narrow."], "structure": {"cell": {"a": 3.542, "c": 14.18}, "sites": [["Mo", "2c", "1/3", "2/3", 0.25], ["Te", "4f", "1/3", "2/3", 0.6234]], "relaxed_in": "r²SCAN+rVV10", "starting_structure": "a measured one from the Crystallography Open Database"}, "values": {"drift_mobility_300K_cm2_per_V_s": 110, "drift_mobility_by_axis_300K_cm2_per_V_s": {"a": 140, "c": 40}, "weighted_mobility_300K_cm2_per_V_s": 270, "diffusion_coefficient_300K_cm2_per_s": 2.8, "momentum_relaxation_time_300K_fs": 59, "acoustic_branches_share_of_resistance_to_nearest_5_percent": 15, "conductivity_mass_300K_in_electron_masses": 0.96, "conductivity_mass_by_axis_300K_in_electron_masses": {"a": 0.72, "c": 2.6}, "density_of_states_mass_of_all_valleys_300K_in_electron_masses": 1.9, "effective_density_of_states_300K_1e19_per_cm3": 6.3, "modelled_seebeck_coefficient_at_1e18_per_cm3_300K_microvolt_per_K": 520, "modelled_highest_power_factor_300K_microwatt_per_cm_K2": 28, "electronic_permittivity": 14.4, "static_permittivity": 15.6, "highest_phonon_energy_meV": 36}, "ground_state": {"method": "r²SCAN+rVV10", "program": "our DFT code", "energy_above_hull_meV_per_atom": 0, "magnetic_order": "none"}, "notes_on_the_results": {"notes": ["Of the holes, 64% lie in two valleys at K and 36% in one valley at Γ (13 meV further from the gap). HSE06 can misplace one valley against another by 0.1 eV, which could change the mobility severalfold.", "The permittivities are PBEsol's, with its gap widened by 0.43 eV, as much as HSE06 widens it between PBEsol's edges. 1/ε∞ − 1/ε₀, together with the polar phonons' energy, sets how strongly those of long wavelength scatter. At shorter wavelengths the scattering keeps more of PBEsol's own screening.", "The Seebeck coefficient and the power factor are from a model with these carriers alone, in which the conductivity is a power of the energy, fitted to the Boltzmann equation's solution. The power factor is the highest within the doping that the model covers, at about 6 × 10¹⁹ per cm³. The model leaves out scattering by dopants, screening by their carriers, and phonon drag. In our tests on 19 samples of seven crystals, within the doping that it covers, it gave 0.3 to 1.4 times the measured Seebeck coefficients, and typically 0.8 times. It gave 1.2 to 6 times four measured power factors.", "With PBEsol's own bands (conductivity mass 1.5 mₑ) and electronic permittivity (16.4), the mobility would be about 0.42 times as high. On PBEsol's own bands the main kind of valley holds only 11% of the holes, so the result rests on HSE06's offsets between the valleys. With a third as many wavevectors for the carriers, the mobility is 10% higher, so a finer mesh would probably lower it further. That is for the mean. The coarser mesh gives 160 in the basal plane and 44 along c."]}, "run_times": {"this_property": ["ABINIT, PBEsol search for band valleys with its ground state (6 atoms, bands with spin–orbit coupling): 10 min on 32 vCPUs (Intel Xeon).", "ABINIT, PBEsol DFPT electron–phonon coupling with its ground state and iterative Boltzmann mobilities (6 atoms, 50-point q-mesh, k-meshes up to 52×52×6 near the band edge, bands with spin–orbit coupling): 67 min on 60 vCPUs (Intel Xeon)."]}}